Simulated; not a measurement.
{"defect": "interstitial O", "place": "2.2 Å from the electrode's outer plane at interface 1", "stack": "amorphous HfO₂ between TaN(001) electrodes with 4.8 more O per nm²", "series": ["Interstitial O, in a stack of amorphous HfO₂ between TaN(001) electrodes with 4.8 more O per nm², by its depth", "Interstitial O at the interface, for amorphous HfO₂ between electrodes, by the electrode", "Interstitials at interface 1, in a stack of amorphous HfO₂ between TaN(001) electrodes with 4.8 more O per nm², by the element"], "model": "The clean cell has 313 atoms and an area of 126 Å², with sides of 11.2 and 11.2 Å. It repeats the electrode and the oxide with no vacuum, so it's a shorted capacitor with two interfaces, whose outer planes of metal are 19.8 Å apart. The electrode is 5 atomic planes of stoichiometric rock-salt TaN(001). It has r²SCAN's lattice. The oxide has 6 O atoms beyond its formula for each interface. So thin a glass lies partly in layers along the electrodes. The learned potential PET-MAD melted the oxide and cooled it over 19 ps to its bulk's density, with springs that kept the electrode whole and the layers from mixing. r²SCAN took the lowest of 3 such stacks, tried 14 local disturbances on it (none of the last round lowered it by over 0.06 eV), and relaxed its atoms and period. It is one model, and a real interface has many structures. A barrier comes from a straight line through the oxide's inner potentials, extended towards the metal, though in a glass they can bend. ", "method": "Plane-wave PAW DFT, with waves that fade out about a cutoff of 510 eV and end at 561, a shifted 2×2×1 k-mesh and 0.2 eV of Gaussian smearing, extrapolated to none. The meta-GGA r²SCAN relaxed all the atoms. The screened hybrid HSE06, the meta-GGA LAK and the GGA PBEsol are single points on its structures. Each functional's last run had a search for lower electronic states, and a free spin unless a note says otherwise. A hybrid gives the oxide the widest gap of these, and is the least suited to the metal. The learned potential PET-MAD tried it in 14 voids of this region, and relaxed 29 more starts around the best. r²SCAN relaxed 3 of the resulting forms. Before r²SCAN's lowest form was chosen, another learned potential relaxed 64 distortions of the best so far, which gave no new form to try. The lattice is the clean stack's. Every formation energy includes r²SCAN's step to a 4×4×1 mesh, which is −0.04 eV. The oxide's band edges are its bulk's in the same functional, lined up by the potential at its inner atoms. A glass's lie in the tails of its bands. The cell is neutral, so any charge on the defect comes from the electrodes, whose Fermi level sets it. Every value is for this cell's 8.0 × 10¹³ defects per cm², with no correction to a lone defect. Inside the oxide that density favours smaller charges, lowers a positive defect's levels and raises a negative one's. No value has vibrations or temperature.", "known_errors": "Against 10 measured barriers for electrons, in stacks with stoichiometric interfaces, HSE06 was 1.34 eV off on average (42% of their size), mostly too low. That failed our check, as it did no better between like cases than predicting no change. Against 8 measured barriers for electrons, in stacks with oxidised interfaces, HSE06 was 0.80 eV off on average (25% of their size), mostly too low. That failed our check, as it did no better between like cases than predicting no change. A defect's shift of the barrier had the measured sign in 9 of 9 cases in HSE06, as a median over sites, though 7 of those medians were under 0.1 eV. No formation energy or size of a shift was checked. Where this model's barriers differ from a real gate's, a defect inside the oxide can take another charge there, and its energy differs by about its charge times that. In r²SCAN, doubling the cell's area (at one k-point) lowered the formation energies of charged defects inside the oxide by 0.07 to 0.21 eV in HfO₂ (four cases, averaging 3.5% of their mean size) and by 0.4 to 0.5 eV in SiO₂ (three, 23%). It moved two in amorphous Al₂O₃ by −0.1 and +0.7 eV, the second of which had rebuilt the small cell's glass, and two at an interface by up to 0.06 eV. A harder search, from other random starts, agreed within 0.02 eV in 22 of 23 sampled cases, and lowered one O vacancy in a glass by 1.4 eV (23%). Both used only PET-MAD. Further starts from another learned potential lowered 5 of 50 cases by over 0.1 eV, by a median of 0.4 eV (19%) and up to 4.8, and the method says whether this case had those. No search annealed, so a lower form can still be missed, above all in a glass.", "conventions": "A formation energy exchanges atoms with O₂ molecules. Edges and peaks count from the Fermi level, and the near atoms' places from the defect, with z rising through the oxide from interface 1 to 2. The barrier runs from the Fermi level to the oxide's conduction edge. The bands' shift fades towards a far electrode because the two are shorted. The barrier's shift follows that of the bands back to the nearer interface, and a positive one raises the electrode's effective work function. A peak is one in the density of Kohn–Sham states on the oxide's atoms near the defect, between −5 and +2.8 eV, and isn't a charge transition level. An orbital of both spins that lay wholly on those atoms would count as two states.", "formation_energy_eV": {"HSE06": -3.2, "LAK": -3.38, "r²SCAN": -3.46, "PBEsol": -3.22}, "electron_barrier_of_the_clean_interface_eV": {"HSE06": 1.71, "LAK": 1.32, "r²SCAN": 1.32, "PBEsol": 1.1}, "shift_of_that_barrier_eV": {"HSE06": 0.13, "LAK": 0.13, "r²SCAN": 0.13, "PBEsol": 0.12}, "agreement_of_the_functionals": {"formation_energy": "the same sign in all, with a spread of 0.26 eV, or 8% of its mean size", "shift_of_the_barrier": "the same sign in all, with a spread of 0.01 eV, or 8% of its mean size"}, "relaxed_structure": {"r²SCAN": {"bonds_angstrom": {"O314": {"Ta116": 1.99, "Hf223": 2.03, "Hf173": 2.17}}, "new_bonds_between_host_atoms_angstrom": {"Ta126–O243": 2.07}, "broken_bonds_angstrom": {"N92–Ta126": 2.88, "Hf173–O197": 2.97}, "largest_move_of_a_host_atom_angstrom": {"within 5 Å": 0.87, "beyond": 0.32}, "near_atoms_angstrom": {"O314": [0.0, 0.0, 0.0], "Ta116": [0.88, 0.32, -1.75], "Hf223": [-0.32, -1.49, 1.34], "Hf173": [-0.42, 1.83, 1.1], "O243": [1.29, 1.89, -0.38], "O198": [-1.47, 0.15, 1.88], "O302": [2.38, -0.4, -0.53], "O254": [-1.12, -2.23, -0.49], "O217": [-1.88, 1.72, -0.42], "N112": [-1.49, -0.11, -2.48], "O138": [1.46, 1.26, 2.16], "N111": [1.08, -1.75, -2.44], "O145": [1.46, -2.16, 2.1], "Hf189": [3.05, 1.19, 0.75], "Ta123": [-1.01, -2.13, -2.43], "N106": [0.18, 2.56, -2.47], "Ta117": [-1.87, 2.02, -2.39]}}}, "electrons": {"HSE06": {"oxide_edges_nearest_the_defect_in_the_clean_stack_eV": {"valence": -3.85, "conduction": 1.71}, "those_edges_as_the_layer_of_defects_shifts_them_eV": {"valence": -3.75, "conduction": 1.81}, "peaks_that_it_adds_in_that_gap": "none found", "bader_electrons_gained_by_the_electrode": -1.1, "bader_charges": {"O314": -1.28, "Ta116": 2.67, "Hf223": 2.74, "Hf173": 2.81}, "their_changes_from_the_clean_stack": {"Ta116": 0.15, "Hf223": 0.01, "Hf173": 0.01}, "spin_on_the_near_atoms_muB": 0.0, "shift_of_the_oxide's_bands_eV_by_distance_from_that_interface": {"5 Å": 0.1, "8 Å": 0.09, "10 Å": 0.07, "13 Å": 0.06, "16 Å": 0.04}}, "LAK": {"oxide_edges_nearest_the_defect_in_the_clean_stack_eV": {"valence": -3.27, "conduction": 1.32}, "those_edges_as_the_layer_of_defects_shifts_them_eV": {"valence": -3.16, "conduction": 1.42}, "peaks_that_it_adds_in_that_gap": "none found", "bader_electrons_gained_by_the_electrode": -1.1, "bader_charges": {"O314": -1.28, "Ta116": 2.7, "Hf223": 2.74, "Hf173": 2.81}, "their_changes_from_the_clean_stack": {"Ta116": 0.14, "Hf223": 0.02, "Hf173": 0.01}, "spin_on_the_near_atoms_muB": 0.0, "shift_of_the_oxide's_bands_eV_by_distance_from_that_interface": {"5 Å": 0.11, "8 Å": 0.1, "10 Å": 0.07, "13 Å": 0.06, "16 Å": 0.04}}, "r²SCAN": {"oxide_edges_nearest_the_defect_in_the_clean_stack_eV": {"valence": -3.13, "conduction": 1.32}, "those_edges_as_the_layer_of_defects_shifts_them_eV": {"valence": -3.03, "conduction": 1.42}, "peaks_that_it_adds_in_that_gap": "none found", "bader_electrons_gained_by_the_electrode": -1.06, "bader_charges": {"O314": -1.25, "Ta116": 2.61, "Hf223": 2.69, "Hf173": 2.76}, "their_changes_from_the_clean_stack": {"Ta116": 0.14, "Hf223": 0.02, "Hf173": 0.01}, "spin_on_the_near_atoms_muB": 0.0, "shift_of_the_oxide's_bands_eV_by_distance_from_that_interface": {"5 Å": 0.1, "8 Å": 0.09, "10 Å": 0.07, "13 Å": 0.06, "16 Å": 0.04}}, "PBEsol": {"oxide_edges_nearest_the_defect_in_the_clean_stack_eV": {"valence": -2.79, "conduction": 1.1}, "those_edges_as_the_layer_of_defects_shifts_them_eV": {"valence": -2.7, "conduction": 1.19}, "peaks_that_it_adds_in_that_gap": "none found", "bader_electrons_gained_by_the_electrode": -1.02, "bader_charges": {"O314": -1.19, "Ta116": 2.48, "Hf223": 2.58, "Hf173": 2.65}, "their_changes_from_the_clean_stack": {"Ta116": 0.12, "Hf223": 0.02, "Hf173": 0.01}, "spin_on_the_near_atoms_muB": 0.0, "shift_of_the_oxide's_bands_eV_by_distance_from_that_interface": {"5 Å": 0.09, "8 Å": 0.09, "10 Å": 0.07, "13 Å": 0.06, "16 Å": 0.04}}}, "run_times": ["survey of an interstitial's places with the learned potential PET-MAD (314 atoms): 405 s on 16 vCPUs (AMD EPYC).", "search of the defect's forms with the learned potential PET-MAD (314 atoms): 797 s on 16 vCPUs (AMD EPYC).", "relaxation with r²SCAN, 5 runs (313 to 314 atoms): 172 to 882 s each on 32 vCPUs (AMD EPYC, Intel Xeon).", "single point with r²SCAN, 4 runs (313 to 314 atoms): 462 to 2,723 s each on 32 vCPUs (AMD EPYC, Intel Xeon).", "relaxations with a learned potential, and not DFT (314 atoms): 11 s on one shared H100.", "single point with HSE06, 2 runs (313 to 314 atoms): 318 to 385 s each on one H200.", "single point with LAK, 2 runs (313 to 314 atoms): 1,444 to 4,454 s each on 32 vCPUs (AMD EPYC, Intel Xeon).", "single point with PBEsol, 2 runs (313 to 314 atoms): 758 to 1,546 s each on 32 vCPUs (AMD EPYC)."]}